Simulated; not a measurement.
{"formula": "Sr2Mg3F10", "space_group": "C2/m", "property": "electric field gradients and quadrupole couplings", "method": {"name": "r²SCAN", "program": "dft", "known_error": "In our tests on 74 crystals, 83 quadrupole couplings of various elements lay typically 10% from the measured ones, and within 25% four times in five, though small ones can be far off."}, "notes": ["The gradients are for atoms at rest. Vzz is the tensor's principal value of largest size. A coupling is the size of eQVzz/h, for the isotope's tabulated quadrupole moment Q (Stone, IAEA, INDC(NDS)-0833, 2021). A site's number counts its element's sites in the structure's order.", "The remaining notes are on the crystal's structure and ground state.", "The gap of a halide in r²SCAN is typically 25 to 35% too narrow, by our tests."], "caution": "Some of these results are doubtful; see the notes after them.", "structure": {"cell": {"a": 18.021, "b": 5.809, "c": 7.476, "beta": 111.17}, "sites": [["Sr", "4i", 0.114, 0, 0.7144], ["Sr", "4i", 0.2196, 0, 0.3238], ["Mg", "4g", 0, 0.2428, 0], ["Mg", "4i", 0.3217, 0, 0.9764], ["Mg", "4i", 0.4248, 0, 0.5429], ["F", "4e", 0.25, 0.25, 0], ["F", "4h", 0, 0.2692, 0.5], ["F", "4i", 0.0105, 0, 0.188], ["F", "4i", 0.2597, 0, 0.707], ["F", "4i", 0.3666, 0, 0.256], ["F", "4i", 0.4808, 0, 0.8173], ["F", "8j", 0.1141, 0.2358, 0.0387], ["F", "8j", 0.1505, 0.256, 0.4734]], "relaxed_in": "r²SCAN", "starting_structure": "a calculated one from the Alexandria database"}, "values": {"sites": {"Sr1": {"Vzz_1e21_V_per_m2": -5.81, "asymmetry": 0.07, "isotope": "87Sr", "quadrupole_coupling_size_MHz": 42.9, "highest_NQR_line_MHz": 7.14}, "Sr2": {"Vzz_1e21_V_per_m2": -0.94, "asymmetry": 0.16, "isotope": "87Sr", "quadrupole_coupling_size_MHz": 6.92, "highest_NQR_line_MHz": 1.15}, "Mg1": {"Vzz_1e21_V_per_m2": 0.36, "asymmetry": 0.71, "Vzz_axis": "at 56° to its shortest bond (to F)", "isotope": "25Mg", "quadrupole_coupling_size_MHz": 1.75, "highest_NQR_line_MHz": 0.485}, "Mg2": {"Vzz_1e21_V_per_m2": 1.08, "asymmetry": 0.41, "Vzz_axis": "at 87° to its shortest bond (to F)", "isotope": "25Mg", "quadrupole_coupling_size_MHz": 5.21, "highest_NQR_line_MHz": 1.52}, "Mg3": {"Vzz_1e21_V_per_m2": 0.44, "asymmetry": 0.51, "Vzz_axis": "at 42° to its shortest bond (to F)", "isotope": "25Mg", "quadrupole_coupling_size_MHz": 2.13, "highest_NQR_line_MHz": 0.611}, "F1": {"Vzz_1e21_V_per_m2": 3.0, "asymmetry": 0.12}, "F2": {"Vzz_1e21_V_per_m2": -2.95, "asymmetry": 0.16}, "F3": {"Vzz_1e21_V_per_m2": -2.61, "asymmetry": 0.07}, "F4": {"Vzz_1e21_V_per_m2": 1.53, "asymmetry": 0.72}, "F5": {"Vzz_1e21_V_per_m2": 2.98, "asymmetry": 0.63}, "F6": {"Vzz_1e21_V_per_m2": -4.04, "asymmetry": 0.51}, "F7": {"Vzz_1e21_V_per_m2": 1.55, "asymmetry": 0.93}, "F8": {"Vzz_1e21_V_per_m2": 1.98, "asymmetry": 0.89}}}, "ground_state": {"method": "r²SCAN", "program": "dft", "energy_above_hull_meV_per_atom": 38, "magnetic_order": "none"}, "notes_on_the_results": {"notes": ["Where the asymmetry is near 1, Vzz's sign and axis say little."]}, "run_times": {"this_property": ["r²SCAN single point with electric field gradients (30 atoms, 120 k-points): 11 s on 16 vCPUs (AMD EPYC)."]}}